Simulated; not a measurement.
{"formula": "RbKZn2Sb2", "space_group": "P-3m1", "property": "electric field gradients and quadrupole couplings", "method": {"name": "r²SCAN+rVV10", "program": "dft", "known_error": "In our tests on 74 crystals, 83 quadrupole couplings of various elements lay typically 10% from the measured ones, and within 25% four times in five, though small ones can be far off."}, "notes": ["The gradients are for atoms at rest. Vzz is the tensor's principal value of largest size. A coupling is the size of eQVzz/h, for the isotope's tabulated quadrupole moment Q (Stone, IAEA, INDC(NDS)-0833, 2021).", "Spin–orbit coupling is left out, which can move the gradients at and beside Sb. In our tests it moved some heavy elements' by next to nothing, and Bi's in Bi₂Se₃ by over half.", "The remaining notes are on the crystal's structure and ground state.", "Without spin–orbit coupling, a narrow gap in r²SCAN+rVV10 of a compound of Sb, Te, Hg or Tl can be too wide as well as too narrow.", "With spin–orbit coupling a gap in r²SCAN+rVV10 is usually too narrow, so it needn't be nearer the real one than the gap without."], "values": {"sites": {"Rb": {"Vzz_1e21_V_per_m2": -3.01, "asymmetry": 0.0, "isotope": "87Rb", "quadrupole_coupling_size_MHz": 9.7, "highest_NQR_line_MHz": 4.85}, "K": {"Vzz_1e21_V_per_m2": -0.63, "asymmetry": 0.0, "isotope": "39K", "quadrupole_coupling_size_MHz": 0.924, "highest_NQR_line_MHz": 0.462}, "Zn": {"Vzz_1e21_V_per_m2": 11.2, "asymmetry": 0.0, "isotope": "67Zn", "quadrupole_coupling_size_MHz": 33.2, "highest_NQR_line_MHz": 9.95}, "Sb": {"Vzz_1e21_V_per_m2": -11.5, "asymmetry": 0.0, "Vzz_axis": "along c", "isotope": "121Sb", "quadrupole_coupling_size_MHz": 151, "highest_NQR_line_MHz": 45.4}}}, "structure": {"cell": {"a": 4.519, "c": 10.738}, "sites": [["Rb", "1a", 0, 0, 0], ["K", "1b", 0, 0, 0.5], ["Zn", "2d", "1/3", "2/3", 0.2605], ["Sb", "2d", "1/3", "2/3", 0.7417]], "relaxed_in": "r²SCAN+rVV10", "starting_structure": "a calculated one from the Open Quantum Materials Database"}, "ground_state": {"method": "r²SCAN+rVV10", "program": "dft", "energy_above_hull_meV_per_atom": 0, "magnetic_order": "none"}, "notes_on_the_results": {"notes": ["By Löwdin's projections, Sb's p orbital along the axis of Vzz holds 1.69 electrons, and the two across it 1.48 each on average. These counts move charge from anions to cations, so they compare only between sites with like neighbours, and to about 0.03 electron. In our tests such counts followed large changes of a gradient, but not always those of about 10%."]}, "run_times": {"this_property": ["r²SCAN+rVV10 single point with electric field gradients (6 atoms, 243 k-points): 7 s on 4 vCPUs (AMD EPYC).", "r²SCAN+rVV10 single point (6 atoms, 243 k-points): 9 s on 4 vCPUs (Intel Xeon).", "Together these used 64 vCPU-seconds."]}}